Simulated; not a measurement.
{"formula": "ScIn2CrS6", "space_group": "R3", "property": "dielectric response", "method": {"name": "r²SCAN finite displacements for the vibrations and the Born charges, by forces and Berry phases, and PBEsol+U (U = 2.8 eV on Cr) perturbation theory for the electronic permittivity, at 0 K, in its magnetic order and averaged over that order's domains", "program": "dft", "known_error": "In our tests on magnetic insulators, nearly all with a U, PBEsol's electronic permittivity on its own structures was typically 17% above the measured one (17 crystals, whose mean errors ran from 5 to 40%), and in CrN, where it stood in as it does here, both permittivities were about 35% above those of one measured film."}, "notes": ["The indices and the reflectance, at normal incidence, hold well below the gap and above the vibrations, and the polarisability is by Clausius and Mossotti's relation. A single permittivity is a mean over directions, and the single index and the reflectance follow from the mean electronic permittivity. The principal indices are listed lowest first, and the birefringence is their spread.", "Tensors have x along a and y in the plane of a and b, and a Born tensor is that of the atom at its site's listed position, with a row for each direction of the field. An element's sites are numbered in the structure's order.", "The listed frequencies are harmonic, at Γ and transverse, with each degenerate set given once. Stability away from Γ wasn't calculated.", "The static permittivity is for a cell that keeps its shape, so it leaves out any part from a piezoelectric strain.", "The remaining notes are on the crystal's structure and ground state.", "r²SCAN can choose the wrong magnetic order, or give one to a crystal that really has none."], "caution": "Some of these results are doubtful; see the notes after them.", "structure": {"cell": {"a": 6.423, "c": 17.28}, "sites": [["Sc", "3a", 0, 0, 0], ["In", "3a", 0, 0, 0.2007], ["In", "3a", 0, 0, 0.7067], ["Cr", "3a", 0, 0, 0.5037], ["S", "9b", 0.0037, 0.6345, 0.7622], ["S", "9b", 0.0156, 0.3033, 0.5916]], "relaxed_in": "r²SCAN", "starting_structure": "a calculated one from the Alexandria database"}, "values": {"static_permittivity": 20.7, "electronic_permittivity": 10.4, "ionic_permittivity": 10.3, "refractive_index": 3.23, "principal_refractive_indices": [3.223, 3.223, 3.251], "birefringence": 0.028, "reflectance_below_the_gap": 0.278, "electronic_polarisability_Å3_per_formula_unit": 37.3, "static_permittivity_tensor": [[18.9, 0, 0], [0, 18.9, 0], [0, 0, 24.4]], "electronic_permittivity_tensor": [[10.4, 0, 0], [0, 10.4, 0], [0, 0, 10.6]], "born_charges_e": [{"site": "Sc", "mean": 4.61, "tensor": [[4.52, -0.34, 0], [0.34, 4.52, 0], [0, 0, 4.8]]}, {"site": "In1", "mean": 3.69, "tensor": [[3.83, 0.3, 0], [-0.3, 3.83, 0], [0, 0, 3.42]]}, {"site": "In2", "mean": 3.75, "tensor": [[3.66, -0.19, 0], [0.19, 3.66, 0], [0, 0, 3.91]]}, {"site": "Cr", "mean": 2.8, "tensor": [[2.67, -0.02, 0], [0.02, 2.67, 0], [0, 0, 3.08]]}, {"site": "S1", "mean": -2.48, "tensor": [[-2.58, -0.13, 0.5], [-0.35, -2.26, 0.77], [0.49, 0.96, -2.59]]}, {"site": "S2", "mean": -2.47, "tensor": [[-2.05, 0, -0.47], [0.05, -2.89, -0.67], [-0.75, -0.99, -2.48]]}], "infrared_active_frequencies_cm-1": [85, 101, 107, 136, 153, 176, 180, 219, 232, 253, 260, 272, 290, 298, 300, 313, 337, 346], "permittivity_that_each_adds": [0.01, 0.31, 1.31, 0.59, 0.53, 1.62, 0.62, 0.03, 0.92, 0.46, 0.08, 0.73, 1.81, 0.63, 0.44, 0.0, 0.16, 0.0], "other_optical_frequencies_cm-1": [], "highest_polar_longitudinal_frequency_cm-1": 361}, "ground_state": {"method": "r²SCAN", "program": "dft", "energy_above_hull_meV_per_atom": 54, "magnetic_order": "antiferromagnetic"}, "notes_on_the_results": {"notes": ["Those differ slightly, which adds to the error of any difference between the runs, and can by itself fail a check.", "Perturbation theory here doesn't take r²SCAN with spin, so the electronic permittivity is PBEsol+U's, on the same structure. HSE06 gave no electronic permittivity. The response to a field didn't converge with the k-points of our usual mesh, and no finer one was run. So PBEsol stood in for HSE06, with a U of 2.8 eV on Cr. In our tests PBEsol+U's value was 8 to 34% above HSE06's in seven magnets, and 81% in one with a narrow gap, so it doesn't compare well with another crystal's in HSE06.", "Of the 10.3 that the ions add to the mean permittivity, 1.81 comes from the vibration at 290 cm⁻¹ (kinetic energy 62% S and 32% Cr), 1.62 from that at 176 cm⁻¹ (63% S and 26% Sc) and 1.31 from that at 107 cm⁻¹ (53% In, 24% S and 16% Cr). The lowest vibration that adds 0.1 or more is at 101 cm⁻¹ (83% In), and adds 0.31. The polar vibrations' mean frequency, weighted by what each adds and taken over inverse squares, is 173 cm⁻¹.", "The lowest optical vibration's kinetic energy is 79% In and 13% Sc, and the highest one's 100% S.", "For comparison, the crystal was relaxed again and calculated wholly in PBEsol, with a U of 2.8 eV on Cr. Its volume there is 2.0% smaller. Its gap on the k-mesh is then 1.35 eV. That gives a mean electronic permittivity of 10.42 and a static one of 20.4, with the lowest vibration at 82 cm⁻¹. That relaxation, and any run in PBEsol with phonons or Berry phases, count in this record's times, but not in its values.", "A separate calculation in HSE06, on the structure that is given, and free to go on to a finer k-mesh, gave a mean electronic permittivity of 7.84.", "The remaining notes are on the crystal's structure and ground state.", "Without a U, the gap in r²SCAN of a compound with moments on an open d shell can be several times too narrow."]}, "run_times": {"this_property": ["r²SCAN finite-difference Γ-point phonons with their ground state (20 atoms, 36 k-points, spin-polarised): 18 min on 16 vCPUs (Intel Xeon).", "r²SCAN single point with Berry-phase polarisation, 61 runs (20 atoms, 75 k-points, spin-polarised): 24 to 91 s each on 16 vCPUs, summing to 61 min.", "HSE06 single point (20 atoms, 12 k-points, spin-polarised): 45 s on 16 vCPUs (Intel Xeon).", "HSE06 DFPT permittivity and Born charges with their ground state (20 atoms, 12 k-points, spin-polarised): 61 min on 32 vCPUs (Intel Xeon).", "PBEsol+U single point (20 atoms, 24 k-points, spin-polarised): 27 s on 4 vCPUs (Intel Xeon).", "PBEsol+U single point, 2 runs (20 atoms, 96 k-points, spin-polarised): 19 to 36 s each on 16 vCPUs.", "PBEsol+U single point with band energies, 7 runs (20 atoms, 96 k-points, spin-polarised): from 24 s (bands at 17 k-points) to 88 s (bands at 120 k-points) on 16 vCPUs (Intel Xeon), summing to 7.0 min.", "PBEsol+U DFPT permittivity and Born charges with their ground state (20 atoms, 12 k-points, spin-polarised): 1.7 min on 16 vCPUs (Intel Xeon).", "PBEsol+U DFPT permittivity and Born charges with their ground state (20 atoms, 60 k-points, further k-points of its own for the field's response, spin-polarised): 5.0 min on 16 vCPUs (Intel Xeon).", "PBEsol+U relaxation (20 atoms, 24 k-points, spin-polarised, 5 steps): 17 s on 16 vCPUs (Intel Xeon).", "PBEsol+U DFPT Γ-point phonons, permittivity and Born charges with their ground state (20 atoms, 60 k-points, further k-points of its own for the field's response, spin-polarised): 5.9 min on 16 vCPUs (Intel Xeon).", "Together these used 59 vCPU-hours."]}}